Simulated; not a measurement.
{"formula": "Rb2PbP2S6", "space_group": "R-3m", "property": "relaxed structure and formation energy", "method": {"name": "r²SCAN+rVV10", "program": "dft"}, "notes": ["A learned potential took the relaxation's first steps, and DFT finished it. No distortion of lower symmetry was looked for, except any that an order of spins or orbitals brings, so the crystal may be unstable against one.", "The values with spin–orbit coupling rest on a further run, with no atom moved. All the others leave it out. In our tests on four compounds of Pb, formation energies lay 0.12 eV per atom below measured enthalpies on average without the coupling, and 0.03 below with it.", "The hull is built from a list of measured and predicted phases of these elements, in the same method. Most of those were relaxed by a learned potential and then loosely by DFT, which in a few left the potential's cell as it was.", "Without spin–orbit coupling, which lowers free atoms of Tl, Pb, Bi and Po, the cohesive energy is too high.", "The formation energy is relative to bcc Rb, fcc Pb, black P (measured enthalpies usually start from red P or else from white P, which lies higher) and orthorhombic S₈.", "Our list of phases has no other structure of this formula, so none was compared.", "Its two gaps alone don't show whether spin–orbit coupling has inverted the bands.", "Without spin–orbit coupling, the gap in r²SCAN+rVV10 of a compound of Pb, Bi or Po can be far wider than the real one, as it is in PbTe and Bi₂Te₃.", "With spin–orbit coupling a gap in r²SCAN+rVV10 is usually too narrow, unless the bands are inverted, so it needn't be nearer the real one than the gap without."], "structure": {"cell": {"a": 7.002, "c": 21.75}, "sites": [["Rb", "6c", 0, 0, 0.2257], ["Pb", "3a", 0, 0, 0], ["P", "6c", 0, 0, 0.4471], ["S", "18h", 0.1625, 0.8375, 0.5733]], "relaxed_in": "r²SCAN+rVV10", "before_relaxation": {"source": "a calculated one from the Alexandria database", "space_group": "R-3m", "cell": {"a": 7.07, "c": 22.278}, "sites": [["Rb", "6c", 0, 0, 0.2238], ["Pb", "3a", 0, 0, 0], ["P", "6c", 0, 0, 0.4471], ["S", "18h", 0.162, 0.838, 0.573]]}}, "values": {"formation_energy_eV_per_atom": -0.794, "energy_above_hull_meV_per_atom": 73, "cohesive_energy_eV_per_atom": 3.55, "band_gap_eV": 0.81, "gap_is_direct": true, "least_direct_gap_eV": 0.81, "density_g_per_cm3": 3.41, "volume_Å3_per_atom": 27.99, "magnetic_order": "none", "formation_energy_with_spin_orbit_eV_per_atom": -0.771, "band_gap_with_spin_orbit_eV": 0.53, "least_direct_gap_with_spin_orbit_eV": 0.53, "dimensions_of_bonding": 3, "is_polar": false, "nearest_neighbours_Å": {"P–S": 2.02, "Pb–S": 2.9, "Rb–S": 3.52}, "neighbours": {"Rb": "9 S (6 at 3.52 and 3 at 3.55 Å)", "Pb": "6 S at 2.90 Å [PbS₆ octahedron, angles 76 to 104°]", "P": "3 S at 2.02 Å and 1 P at 2.30 Å", "S": "1 P at 2.02 Å, 1 Pb at 2.90 Å (P–S–Pb 148°) and 3 Rb (2 at 3.52 and 1 at 3.55 Å)"}, "lowest_mixture_of_other_formulas": [{"formula": "Rb4P2S6", "space_group": "P2_1/c", "share_of_atoms": 0.545, "formation_energy_eV_per_atom": -1.127, "structure_is_from": "the Materials Project"}, {"formula": "Pb2P2S6", "space_group": "P2_1/c", "share_of_atoms": 0.455, "formation_energy_eV_per_atom": -0.554, "structure_is_from": "the Materials Project"}], "energy_above_that_mixture_meV_per_atom": 73}, "notes_on_the_results": {"notes": ["Through its 6 S, Pb shares corners with 6 P. Through its 3 S, P shares corners with 3 Pb. That count leaves out Rb.", "No moments survive from a start with parallel spins.", "The band gap is direct, at Γ."], "on_the_method": {"known_error": "On compounds with a large volume per atom in our tests, it missed measured formation enthalpies by 0.06 eV per atom and volumes by 1.7% on average. Its competing phases and elements may have used any of our builds. Put on one zero, their energies agreed within 0.13 meV per atom in nine of ten, but about one magnetic run in fifty ended in another state."}}, "run_times": {"relaxation_and_ground_state": ["The learned potential PET-MAD, first guess at the structure, which DFT may not use (11 atoms): 12 s on 4 vCPUs (AMD EPYC).", "r²SCAN+rVV10 single point, 3 runs (11 atoms): from 12 s (50 k-points) to 17 s (162 k-points) on 4 vCPUs (Intel Xeon), summing to 44 s.", "r²SCAN+rVV10 relaxation (11 atoms, 4×4×4 k-mesh, 7 steps): 10 s on 16 vCPUs (Intel Xeon).", "r²SCAN+rVV10 single point with band energies (11 atoms, 108 k-points, bands at 60 k-points): 4 s on 16 vCPUs (AMD EPYC).", "r²SCAN+rVV10 single point with band energies (11 atoms, 108 k-points, bands at 7 k-points): 16 s on 4 vCPUs (Intel Xeon).", "r²SCAN+rVV10+SOC single point with band energies, 2 runs (11 atoms, 50 k-points): 8 s (bands at 10 k-points) and 14 s (with a search for the band edges over many further k-points) on 16 vCPUs (Intel Xeon).", "Together these used 14 vCPU-minutes."]}}